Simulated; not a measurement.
{"formula": "TlPbAlF6", "space_group": "Imma", "property": "refractive index and optical absorption", "method": {"name": "r²SCAN by independent particles, moved to HSE06's gap, without excitons, local fields, phonons or spin–orbit coupling", "program": "dft", "known_error": "In our tests on 54 crystals with direct gaps over 1.2 eV, it missed the refractive index measured below the gap by 3% on average, while Abbe numbers were about a quarter too high, and absorption near the edge was often only half the measured."}, "notes": ["If p, d or f levels of Tl and Pb form a band edge, spin–orbit coupling mixes them, which can brighten a weak or forbidden transition, though not one that parity forbids, and can shrink the spread between polarisations.", "The onsets share the error of HSE06's gap. In our tests on ten halides of Tl or Pb, HSE06 without spin–orbit coupling missed the measured gap by 0.3 eV on average, either way.", "In our tests on five halides of Tl or Pb, HSE06's gap with the coupling was 0.4 to 1.0 eV narrower than the measured one.", "Coordinates of k are in the reciprocal axes of the conventional cell.", "The remaining notes are on the crystal's structure and ground state.", "Without spin–orbit coupling, the gap in r²SCAN of a halide of Tl or Pb is typically about 10% too narrow.", "With spin–orbit coupling a gap in r²SCAN is usually too narrow, so it needn't be nearer the real one than the gap without."], "caution": "Some of these results are doubtful; see the notes after them.", "values": {"refractive_index_at_long_wavelengths": 1.66, "electronic_permittivity": 2.77, "refractive_index_at_589_nm": 1.69, "birefringence_at_long_wavelengths": 0.007, "birefringence_at_589_nm": 0.008, "abbe_number": 39, "onset_of_direct_absorption_at_1_per_μm_eV": 5.8, "onset_above_band_gap_eV": 0.2, "onset_of_direct_absorption_at_10_per_μm_eV": 6.26, "direct_absorption_at_589_nm_per_μm": 0, "efficiency_of_an_ideal_solar_cell_0.5_μm_thick_by_direct_absorption_percent": 0.0}, "structure": {"cell": {"a": 7.23, "b": 8.09, "c": 9.943}, "sites": [["Tl", "4e", 0, 0.25, 0.5916], ["Pb", "4a", 0, 0, 0], ["Al", "4c", 0.25, 0.25, 0.25], ["F", "4e", 0, 0.25, 0.2046], ["F", "4e", 0, 0.25, 0.869], ["F", "16j", 0.2144, 0.0942, 0.3749]], "relaxed_in": "r²SCAN", "starting_structure": "a calculated one from the Alexandria database"}, "ground_state": {"method": "r²SCAN", "program": "dft", "energy_above_hull_meV_per_atom": 26, "magnetic_order": "none"}, "notes_on_the_results": {"notes": ["Every transition is moved up by 0.90 eV, which makes the least direct gap 5.61 eV, as in HSE06. That is also its band gap, to within 0.02 eV.", "The transition across r²SCAN's least direct gap, at the zone-boundary point k = (0, 0, 1), is weak: its Kane energy 2|p|²/m is 0.02 eV, as a mean over polarisations (0.00 along a, 0.05 along b and 0.00 along c). The first transition at that point whose mean Kane energy is 1 eV or more lies 0.64 eV higher.", "Some polarisation reaches 1 per μm at 5.78 eV, and at 6.22 eV all of them do, a spread of 0.44 eV. By axis, it is first reached at 6.03 eV along a, 5.78 eV along b and 6.22 eV along c.", "Up to 13 eV, the mean ε₂, smoothed by 0.1 eV, has peaks of 2.4 at 6.5 eV, 3.5 at 7.4 eV and 3.8 at 8.7 eV.", "Spin–orbit coupling, which is left out, narrows the least direct gap by 0.36 eV, and may move the onsets by as much."]}, "run_times": {"this_property": ["HSE06 single point with band energies (18 atoms, 3×3×3 k-mesh, bands at 7 k-points): 32 s on 16 vCPUs (Intel Xeon).", "r²SCAN single point with independent-particle optics (18 atoms, 72 k-points, 36-point k-mesh for the optics, 132 bands, k·p interpolation between the k-points): 95 s on 4 vCPUs (Intel Xeon).", "r²SCAN single point with independent-particle optics (18 atoms, 72 k-points, 1 k-point for the optics, 37 empty bands): 27 s on 4 vCPUs (Intel Xeon).", "Together these used 17 vCPU-minutes."]}}